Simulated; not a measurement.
{"formula": "C3H3F3NNaO3S", "space_group": "Pnma", "property": "phonon spectrum", "method": {"name": "harmonic phonons by finite displacements in r²SCAN+rVV10", "program": "The DFT code for the forces and phonopy 4.13 for the interpolation, with our own scripts for the force constants and sums", "known_error": "In our tests of r²SCAN on insulators without moments, the highest optical frequency at Γ, without any longitudinal shift, was typically 1.3% from the measured one (91 crystals) and the entropy at 298 K 1.2% (62), with nine in ten within about 6 and 4%, but one soft polar mode was 30% too low."}, "notes": ["The force constants are from frozen waves at 8 distinct wavevectors, on a superlattice that is at least 9 Å across.", "The LO–TO splitting is from Born charges and ε∞ found by perturbation theory with r²SCAN.", "The sums over the modes are given whether or not the crystal survives to each temperature, and leave out anharmonicity and thermal expansion.", "An instability between the calculated wavevectors could be missed, as could a weak one to a uniform strain.", "The Debye temperature is that of a Debye spectrum with the same mean frequency, and can lie far from the usual one, which rests on the sound waves.", "Wavevectors q are in the reciprocal axes of the conventional cell.", "The remaining notes are on the crystal's structure and ground state.", "The gap in r²SCAN+rVV10 is typically 20 to 30% too narrow, by our tests."], "caution": "Some of these results are doubtful; see the notes after them.", "structure": {"cell": {"a": 19.853, "b": 7.503, "c": 4.81}, "sites": [["Na", "4a", 0, 0, 0], ["C", "4c", 0.1157, 0.25, 0.3592], ["C", "4c", 0.1674, 0.25, 0.5695], ["C", "4c", 0.3328, 0.25, 0.8653], ["O", "4c", 0.4606, 0.25, 0.7554], ["O", "8d", 0.0776, 0.5866, 0.6653], ["N", "4c", 0.0749, 0.25, 0.1881], ["H", "4c", 0.2166, 0.25, 0.4703], ["H", "8d", 0.1617, 0.1314, 0.6983], ["S", "4c", 0.4195, 0.25, 0.0056], ["F", "4c", 0.2873, 0.25, 0.0716], ["F", "8d", 0.1781, 0.6055, 0.2084]], "relaxed_in": "r²SCAN+rVV10", "starting_structure": "a measured one from the Crystallography Open Database"}, "values": {"has_imaginary_modes": null, "highest_frequency_cm-1": 3152, "optical_frequencies_at_gamma_cm-1": [5, 31, 32, 34, 34, 36, 44, 48, 52, 55, 58, 60, 61, 67, 75, 76, 77, 78, 84, 84, 86, 92, 94, 96, 96, 98, 98, 99, 99, 103, 106, 114, 116, 117, 119, 131, 131, 137, 137, 141, 141, 151, 152, 153, 156, 157, 159, 163, 163, 166, 168, 175, 177, 179, 183, 192, 196, 208, 208, 212, 212, 219, 220, 233, 235, 237, 244, 255, 256, 313, 313, 321, 323, 355, 355, 359, 359, 359, 359, 361, 361, 406, 406, 406, 406, 406, 406, 407, 407, 510, 510, 510, 510, 517, 517, 520, 520, 568, 568, 568, 568, 576, 576, 578, 578, 625, 636, 640, 644, 752, 752, 752, 753, 944, 945, 945, 945, 1034, 1042, 1042, 1043, 1043, 1045, 1045, 1047, 1059, 1059, 1060, 1064, 1112, 1112, 1122, 1126, 1134, 1134, 1144, 1144, 1208, 1208, 1208, 1211, 1253, 1253, 1263, 1268, 1284, 1286, 1297, 1298, 1377, 1377, 1378, 1379, 1438, 1438, 1445, 1445, 1459, 1459, 1462, 1462, 2318, 2319, 2319, 2319, 3054, 3054, 3054, 3054, 3134, 3134, 3134, 3134, 3151, 3151, 3152, 3152], "frequencies_at_zone_boundary_cm-1": {"q = (1/2, 0, 0)": [4, 4, 20, 20, 28, 28, 32, 32, 35, 35, 51, 51, 58, 58, 59, 59, 69, 69, 77, 77, 84, 84, 84, 84, 95, 95, 95, 95, 98, 98, 99, 99, 105, 105, 116, 116, 117, 117, 131, 131, 137, 137, 141, 141, 152, 152, 156, 156, 158, 158, 163, 163, 167, 167, 176, 176, 183, 183, 196, 196, 208, 208, 212, 212, 220, 220, 234, 234, 244, 244, 255, 255, 313, 313, 323, 323, 355, 355, 359, 359, 359, 359, 361, 361, 406, 406, 406, 406, 406, 406, 407, 407, 510, 510, 510, 510, 517, 517, 520, 520, 568, 568, 568, 568, 576, 576, 578, 578, 638, 638, 646, 646, 752, 752, 753, 753, 945, 945, 945, 945, 1042, 1042, 1043, 1043, 1045, 1045, 1047, 1047, 1059, 1059, 1064, 1064, 1112, 1112, 1126, 1126, 1134, 1134, 1144, 1144, 1208, 1208, 1211, 1211, 1253, 1253, 1268, 1268, 1285, 1285, 1298, 1298, 1377, 1377, 1379, 1379, 1438, 1438, 1445, 1445, 1459, 1459, 1462, 1462, 2319, 2319, 2320, 2320, 3054, 3054, 3054, 3054, 3134, 3134, 3134, 3134, 3151, 3151, 3152, 3152], "q = (0, 0, 1/2)": [31, 31, 39, 39, 41, 41, 46, 46, 49, 49, 54, 54, 55, 55, 60, 60, 73, 73, 73, 73, 79, 79, 88, 88, 101, 101, 104, 104, 105, 105, 106, 106, 111, 111, 112, 112, 118, 118, 123, 123, 131, 131, 140, 140, 141, 141, 144, 144, 155, 155, 166, 166, 168, 168, 174, 174, 186, 186, 198, 198, 208, 208, 208, 208, 214, 214, 236, 236, 245, 245, 254, 254, 312, 312, 316, 316, 353, 353, 354, 354, 359, 359, 362, 362, 405, 405, 406, 406, 407, 407, 408, 408, 512, 512, 513, 513, 517, 517, 520, 520, 568, 568, 569, 569, 575, 575, 580, 580, 625, 625, 629, 629, 752, 752, 752, 752, 945, 945, 945, 945, 1032, 1032, 1035, 1035, 1043, 1043, 1043, 1043, 1058, 1058, 1059, 1059, 1138, 1138, 1138, 1138, 1140, 1140, 1140, 1140, 1208, 1208, 1208, 1208, 1277, 1277, 1283, 1283, 1289, 1289, 1299, 1299, 1381, 1381, 1382, 1382, 1441, 1441, 1442, 1442, 1459, 1459, 1459, 1459, 2321, 2321, 2321, 2321, 3054, 3054, 3054, 3054, 3134, 3134, 3134, 3134, 3151, 3151, 3151, 3151], "q = (1/2, 0, 1/2)": [31, 31, 37, 37, 40, 40, 46, 46, 53, 53, 53, 53, 55, 55, 60, 60, 73, 73, 74, 74, 78, 78, 88, 88, 101, 101, 104, 104, 105, 105, 106, 106, 112, 112, 114, 114, 116, 116, 123, 123, 131, 131, 140, 140, 141, 141, 143, 143, 155, 155, 165, 165, 168, 168, 174, 174, 186, 186, 198, 198, 208, 208, 208, 208, 214, 214, 236, 236, 245, 245, 254, 254, 312, 312, 316, 316, 353, 353, 355, 355, 359, 359, 362, 362, 405, 405, 406, 406, 407, 407, 407, 407, 512, 512, 513, 513, 517, 517, 520, 520, 568, 568, 569, 569, 575, 575, 580, 580, 625, 625, 629, 629, 752, 752, 752, 752, 945, 945, 945, 945, 1032, 1032, 1035, 1035, 1043, 1043, 1043, 1043, 1058, 1058, 1059, 1059, 1138, 1138, 1138, 1138, 1140, 1140, 1140, 1140, 1208, 1208, 1208, 1208, 1277, 1277, 1283, 1283, 1289, 1289, 1299, 1299, 1381, 1381, 1382, 1382, 1441, 1441, 1442, 1442, 1459, 1459, 1459, 1459, 2321, 2321, 2321, 2321, 3054, 3054, 3054, 3054, 3134, 3134, 3134, 3134, 3151, 3151, 3151, 3151], "q = (0, 1/2, 0)": [31, 31, 34, 34, 37, 37, 40, 40, 49, 49, 51, 51, 61, 61, 64, 64, 75, 75, 75, 75, 82, 82, 82, 82, 90, 90, 90, 90, 96, 96, 97, 97, 116, 116, 117, 117, 128, 128, 129, 129, 131, 131, 133, 133, 152, 152, 153, 153, 165, 165, 165, 165, 173, 173, 174, 174, 182, 182, 183, 183, 216, 216, 217, 217, 219, 219, 224, 224, 252, 252, 254, 254, 316, 316, 316, 316, 356, 356, 357, 357, 362, 362, 362, 362, 406, 406, 406, 406, 406, 406, 406, 406, 510, 510, 510, 510, 520, 520, 520, 520, 568, 568, 568, 568, 578, 578, 579, 579, 630, 630, 634, 634, 752, 752, 752, 752, 945, 945, 945, 945, 1039, 1039, 1040, 1040, 1045, 1045, 1045, 1045, 1057, 1057, 1057, 1057, 1114, 1114, 1114, 1114, 1151, 1151, 1152, 1152, 1208, 1208, 1208, 1208, 1256, 1256, 1256, 1256, 1311, 1311, 1315, 1315, 1378, 1378, 1378, 1378, 1443, 1443, 1443, 1443, 1460, 1460, 1460, 1460, 2318, 2318, 2319, 2319, 3054, 3054, 3054, 3054, 3134, 3134, 3134, 3134, 3151, 3151, 3151, 3151], "q = (1/2, 1/2, 0)": [33, 33, 33, 33, 40, 40, 40, 40, 47, 47, 47, 47, 64, 64, 64, 64, 75, 75, 75, 75, 82, 82, 82, 82, 90, 90, 90, 90, 97, 97, 97, 97, 117, 117, 117, 117, 129, 129, 129, 129, 132, 132, 132, 132, 153, 153, 153, 153, 165, 165, 165, 165, 173, 173, 173, 173, 183, 183, 183, 183, 216, 216, 216, 216, 221, 221, 221, 221, 253, 253, 253, 253, 316, 316, 316, 316, 357, 357, 357, 357, 362, 362, 362, 362, 406, 406, 406, 406, 406, 406, 406, 406, 510, 510, 510, 510, 520, 520, 520, 520, 568, 568, 568, 568, 579, 579, 579, 579, 632, 632, 632, 632, 752, 752, 752, 752, 945, 945, 945, 945, 1040, 1040, 1040, 1040, 1045, 1045, 1045, 1045, 1057, 1057, 1057, 1057, 1114, 1114, 1114, 1114, 1151, 1151, 1151, 1151, 1208, 1208, 1208, 1208, 1256, 1256, 1256, 1256, 1313, 1313, 1313, 1313, 1378, 1378, 1378, 1378, 1443, 1443, 1443, 1443, 1460, 1460, 1460, 1460, 2319, 2319, 2319, 2319, 3054, 3054, 3054, 3054, 3134, 3134, 3134, 3134, 3151, 3151, 3151, 3151], "q = (0, 1/2, 1/2)": [35, 35, 40, 40, 46, 46, 48, 48, 52, 52, 54, 54, 71, 71, 72, 72, 81, 81, 83, 83, 88, 88, 89, 89, 92, 92, 94, 94, 101, 101, 103, 103, 105, 105, 106, 106, 121, 121, 123, 123, 131, 131, 136, 136, 145, 145, 146, 146, 160, 160, 162, 162, 172, 172, 172, 172, 190, 190, 190, 190, 207, 207, 207, 207, 221, 221, 222, 222, 252, 252, 252, 252, 314, 314, 314, 314, 354, 354, 354, 354, 359, 359, 359, 359, 405, 405, 405, 405, 407, 407, 407, 407, 512, 512, 512, 512, 519, 519, 519, 519, 568, 568, 568, 568, 578, 578, 578, 578, 626, 626, 627, 627, 752, 752, 752, 752, 945, 945, 945, 945, 1034, 1034, 1034, 1034, 1047, 1047, 1047, 1047, 1057, 1057, 1057, 1057, 1130, 1130, 1130, 1130, 1148, 1148, 1149, 1149, 1208, 1208, 1208, 1208, 1282, 1282, 1283, 1283, 1293, 1293, 1294, 1294, 1381, 1381, 1381, 1381, 1442, 1442, 1442, 1442, 1458, 1458, 1458, 1458, 2321, 2321, 2321, 2321, 3054, 3054, 3054, 3054, 3134, 3134, 3134, 3134, 3151, 3151, 3151, 3151], "q = (1/2, 1/2, 1/2)": [38, 38, 38, 38, 46, 46, 46, 46, 54, 54, 54, 54, 72, 72, 72, 72, 81, 81, 81, 81, 88, 88, 88, 88, 94, 94, 94, 94, 101, 101, 101, 101, 106, 106, 106, 106, 122, 122, 122, 122, 133, 133, 133, 133, 145, 145, 145, 145, 161, 161, 161, 161, 172, 172, 172, 172, 190, 190, 190, 190, 207, 207, 207, 207, 222, 222, 222, 222, 252, 252, 252, 252, 314, 314, 314, 314, 354, 354, 354, 354, 359, 359, 359, 359, 405, 405, 405, 405, 407, 407, 407, 407, 512, 512, 512, 512, 519, 519, 519, 519, 568, 568, 568, 568, 578, 578, 578, 578, 626, 626, 626, 626, 752, 752, 752, 752, 945, 945, 945, 945, 1034, 1034, 1034, 1034, 1047, 1047, 1047, 1047, 1057, 1057, 1057, 1057, 1130, 1130, 1130, 1130, 1149, 1149, 1149, 1149, 1208, 1208, 1208, 1208, 1282, 1282, 1282, 1282, 1293, 1293, 1293, 1293, 1381, 1381, 1381, 1381, 1442, 1442, 1442, 1442, 1458, 1458, 1458, 1458, 2321, 2321, 2321, 2321, 3054, 3054, 3054, 3054, 3134, 3134, 3134, 3134, 3151, 3151, 3151, 3151]}, "dispersion_cm-1": {"(ζ, 0, 0)": {"ζ = 0": [0, 0, 0, 5, 31, 32, 34, 34, 36, 44, 48, 52, 55, 58, 61, 61, 67, 75, "…", 3134, 3151, 3151, 3152, 3152], "ζ = 1/4*": [2, 5, 10, 14, 28, 32, 33, 34, 35, 39, 49, 52, 56, 59, 60, 60, "…", 3134, 3151, 3151, 3152, 3152], "ζ = 1/2": [4, 4, 20, 20, 28, 28, 32, 32, 35, 35, 51, 51, 58, 58, 59, 59, 69, 69, 77, 77, 84, 84, 84, 84, 95, 95, 95, 95, 98, 98, "…", 3054, 3054, 3133, 3133, 3134, 3134, 3151, 3151, 3152, 3152]}, "(0, ζ, 0)": {"ζ = 0": [0, 0, 0, 5, 31, 32, 34, 35, 36, 44, 48, 52, 55, 58, 61, 61, 67, "…", 3134, 3134, 3134, 3134, 3151, 3151, 3152, 3152], "ζ = 1/4*": [16, 22, 31, 31, 33, 34, 40, 41, 43, 47, 48, 51, 57, 59, 64, "…", 3134, 3134, 3134, 3151, 3151, 3152, 3152], "ζ = 1/2": [31, 31, 34, 34, 37, 37, 40, 40, 49, 49, 51, 51, 61, 61, 64, 64, 75, 75, 75, 75, 82, 82, 82, 82, 89, 89, 90, 90, 97, 97, "…", 3054, 3054, 3054, 3054, 3134, 3134, 3134, 3134, 3151, 3151, 3151, 3151]}, "(0, 0, ζ)": {"ζ = 0": [0, 0, 0, 5, 31, 32, 34, 34, 36, 44, 48, 52, 56, 58, 61, 61, 67, 75, "…", 3134, 3134, 3134, 3134, 3151, 3151, 3152, 3152], "ζ = 1/4*": [9, 16, 23, 35, 37, 38, 38, 42, 42, 45, 54, 55, 56, 56, 61, "…", 3134, 3151, 3151, 3151, 3152], "ζ = 1/2": [31, 31, 39, 39, 41, 41, 46, 46, 49, 49, 54, 54, 55, 55, 60, 60, 73, 73, 73, 73, 79, 79, 88, 88, 101, 101, 104, 104, 105, 105, 106, 106, "…", 3054, 3054, 3054, 3054, 3134, 3134, 3134, 3134, 3151, 3151, 3151, 3151]}}, "density_of_states": {"bin_width_cm-1": 200, "percent_of_modes": [33, 13, 13, 4, 2, 11, 9, 4, 0, 0, 0, 2, 0, 0, 0, 7]}, "mean_frequency_cm-1": 750, "mean_frequency_by_element_cm-1": {"Na": 181, "C": 817, "O": 499, "N": 523, "H": 1607, "S": 671, "F": 367}, "debye_temperature_of_the_mean_frequency_K": 1438, "widest_gap_cm-1": 856, "branch_groups": [{"branches": 72, "range_cm-1": [0, 256], "kinetic_energy_percent": {"F": 24, "O": 20, "Na": 16, "C": 16, "N": 11}}, {"branches": 4, "range_cm-1": [312, 323], "kinetic_energy_percent": {"F": 44, "O": 40, "S": 10}}, {"branches": 8, "range_cm-1": [353, 362], "kinetic_energy_percent": {"O": 49, "F": 41}}, {"branches": 8, "range_cm-1": [405, 408], "kinetic_energy_percent": {"C": 56, "H": 24, "N": 20}}, {"branches": 8, "range_cm-1": [509, 520], "kinetic_energy_percent": {"F": 49, "O": 41}}, {"branches": 8, "range_cm-1": [567, 580], "kinetic_energy_percent": {"F": 43, "O": 38, "S": 14}}, {"branches": 4, "range_cm-1": [624, 649], "kinetic_energy_percent": {"S": 45, "O": 38, "F": 12}}, {"branches": 4, "range_cm-1": [752, 753], "kinetic_energy_percent": {"F": 78}}, {"branches": 4, "range_cm-1": [944, 945], "kinetic_energy_percent": {"C": 56, "N": 28, "H": 16}}, {"branches": 8, "range_cm-1": [1032, 1048], "kinetic_energy_percent": {"O": 35, "H": 33, "C": 26}}, {"branches": 4, "range_cm-1": [1057, 1064], "kinetic_energy_percent": {"H": 62, "C": 33}}, {"branches": 8, "range_cm-1": [1112, 1152], "kinetic_energy_percent": {"C": 75, "F": 22}}, {"branches": 4, "range_cm-1": [1207, 1211], "kinetic_energy_percent": {"C": 59, "F": 16, "O": 16}}, {"branches": 8, "range_cm-1": [1253, 1323], "kinetic_energy_percent": {"O": 55, "S": 43}}, {"branches": 4, "range_cm-1": [1377, 1382], "kinetic_energy_percent": {"H": 78, "C": 20}}, {"branches": 4, "range_cm-1": [1438, 1445], "kinetic_energy_percent": {"H": 96}}, {"branches": 4, "range_cm-1": [1458, 1462], "kinetic_energy_percent": {"H": 97}}, {"branches": 4, "range_cm-1": [2318, 2321], "kinetic_energy_percent": {"C": 62, "N": 38}}, {"branches": 4, "range_cm-1": [3054, 3054], "kinetic_energy_percent": {"H": 97}}, {"branches": 4, "range_cm-1": [3133, 3134], "kinetic_energy_percent": {"H": 91}}, {"branches": 4, "range_cm-1": [3151, 3152], "kinetic_energy_percent": {"H": 91}}], "zero_point_energy_meV_per_atom": 139.4, "vibrational_free_energy_meV_per_atom": {"50 K": 139, "100 K": 136, "200 K": 125, "298 K": 108, "600 K": 28, "1000 K": -123}, "vibrational_entropy_J_per_K_mol_atoms": {"50 K": 3.0, "100 K": 7.2, "200 K": 14.1, "298 K": 19.3, "600 K": 30.9, "1000 K": 41.3}, "isochoric_heat_capacity_J_per_K_mol_atoms": {"50 K": 4.4, "100 K": 7.9, "200 K": 11.8, "298 K": 14.3, "600 K": 18.9, "1000 K": 21.6}, "isochoric_specific_heat_at_298_K_J_per_g_K": 1.0, "mean_on_site_force_constant_N_per_m": {"Na": 50, "C": 829, "O": 394, "N": 664, "H": 226, "S": 1276, "F": 267}, "rms_displacement_along_one_axis_at_298_K_Å": null, "rms_displacement_along_one_axis_at_0_K_Å": null, "rms_displacement_by_axis_at_298_K_Å": null}, "ground_state": {"method": "r²SCAN+rVV10", "program": "dft", "energy_above_hull_meV_per_atom": 282, "magnetic_order": "none"}, "notes_on_the_results": {"notes": ["No mode is imaginary at the wavevectors that were calculated. Between them the interpolation dips to 8i cm⁻¹ in a few modes, which is probably its own error. Calculated directly at q = (0, 0, 1/6), where it gave 8i, the lowest mode is 23 cm⁻¹.", "The mode of 4 cm⁻¹ at q = (1/2, 0, 0) is within the calculation's noise of zero, and so might be imaginary.", "The optical frequencies at Γ are without the shift of the longitudinal modes, which takes none above the highest.", "The zone's boundary is listed only where a wave doubles the cell. The softest mode there has 24% of its kinetic energy on F, 24% on O, 17% on C, 16% on S and 11% on Na, and moves the atoms mostly along b. H moves furthest.", "The displacements are unsettled and may be far off, and the sums at 50 to 200 K are less sure than the rest, since they rest on the longest waves, which the interpolation makes too soft.", "The dispersion's lines are in the reciprocal axes of the conventional cell, and run from Γ up to the wave that doubles the primitive cell. A point with * is interpolated, which is least sure for the lowest branches, and can make a real mode imaginary. At ζ = 0 the longitudinal modes have their shift for that direction. On a superlattice under 10 Å across, a low mode with * can be off by half or more, as one was in our test of HfVGe. Here the interpolation may well make the lowest modes too soft. Only the lowest and the highest modes are listed, and … stands for the rest.", "The remaining notes are on the crystal's structure and ground state.", "Its volume ends 5% smaller than in the measured structure from which it began. The calculation leaves out thermal and zero-point expansion."]}, "run_times": {"this_property": ["r²SCAN+rVV10 single point, 259 runs: from 16 s (60 atoms, 32 k-points) to 5.5 min (360 atoms, 4 k-points) on 16 vCPUs, summing to 5.5 h.", "r²SCAN DFPT permittivity and Born charges with their ground state (60 atoms, 18 k-points, further k-points of its own for the field's response): 23 s on 16 vCPUs (AMD EPYC).", "phonopy, phonon spectrum and thermal properties from given force constants (60 atoms): 20 s on 4 vCPUs (AMD EPYC).", "phonopy, phonon density of states from given force constants (60 atoms): 5 s on 4 vCPUs (AMD EPYC).", "phonopy, phonon dispersion from given force constants (60 atoms): 3 s on 4 vCPUs (AMD EPYC).", "Together these used 88 vCPU-hours."]}}